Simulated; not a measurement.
{"formula": "Ba10Cu5O17", "space_group": "P-1", "property": "surface energy and work function", "of": {"face": "(0 1 0)", "termination": "half a plane of Cu, with O at 0.16 Å, Ba at 0.26 Å and O at 0.73 Å beneath it as cut"}, "method": {"name": "r²SCAN on a slab", "program": "dft", "known_error": "In our r²SCAN tests on four faces of Fe and Ni, work functions were 0.25 to 1.0 eV too low, and Fe's mean surface energy matched measurement; other magnets' are untested."}, "notes": ["The slab was started in the crystal's magnetic order, and no other was tried at the face.", "The surface stress is rough: in our test on one face of a metal, it went from 0.8 to 1.9 N/m with the mesh and the thickness.", "The moments are sizes, for each element's outermost atoms, however deep those lie. Each is within a sphere whose radius is about 0.4 of its atom's shortest bond, so a change in that bond at the face changes the value by that alone.", "The cut leaves half of one plane on each side, and a face that ends in a whole plane can have very different values.", "The cut breaks 16.4 Ba–O (2.67 to 2.89 Å) and 3.3 Cu–O (1.85 to 1.88 Å) bonds per nm², for the two new faces together.", "The slab is bare and stoichiometric. A learned potential (PET-OMat) chose its cut and starting positions, from which r²SCAN relaxed it. A reconstruction may have been missed, and no other thickness was tried.", "The remaining notes are on the crystal's structure and ground state.", "Without a U, r²SCAN can turn an insulating oxide or halide with moments into a metal.", "r²SCAN can give a metal moments that are too large, or that the real one lacks, and can choose the wrong order."], "caution": "Some of these results are doubtful; see the notes after them.", "values": {"surface_energy_J_per_m2": 0.86, "work_function_eV": null, "tensile_surface_stress_averaged_over_directions_N_per_m": 0.3, "outer_atoms_move_out_from_slab_middle_A": {"Cu": -0.61}, "moment_within_spheres_of_topmost_atoms_μB": {"Cu": 0.36}, "their_moment_within_spheres_in_the_crystal_μB": {"Cu": 0.01}}, "structure": {"cell": {"a": 5.707, "b": 8.989, "c": 10.693, "alpha": 93.84, "beta": 91.67, "gamma": 107.13}, "sites": [["Ba", "2i", 0.0351, 0.0304, 0.684], ["Ba", "2i", 0.1995, 0.3733, 0.9109], ["Ba", "2i", 0.2185, 0.4288, 0.283], ["Ba", "2i", 0.3956, 0.7729, 0.5127], ["Ba", "2i", 0.4111, 0.8253, 0.882], ["Cu", "1a", 0, 0, 0], ["Cu", "2i", 0.2074, 0.3988, 0.6008], ["Cu", "2i", 0.3831, 0.7929, 0.206], ["O", "1h", 0.5, 0.5, 0.5], ["O", "2i", 0.0774, 0.6917, 0.3072], ["O", "2i", 0.0884, 0.1759, 0.1161], ["O", "2i", 0.0988, 0.2291, 0.4747], ["O", "2i", 0.2786, 0.0854, 0.914], ["O", "2i", 0.28, 0.5842, 0.711], ["O", "2i", 0.2849, 0.632, 0.0748], ["O", "2i", 0.4107, 0.2968, 0.7036], ["O", "2i", 0.4524, 0.9812, 0.3089]], "relaxed_in": "r²SCAN", "starting_structure": "a calculated one from the Materials Project", "slab": {"atoms": 128, "thickness_A": 17.1, "surface_cell": {"a": 10.69, "b": 11.41, "gamma": 91.7}}}, "ground_state": {"method": "r²SCAN", "program": "dft", "energy_above_hull_meV_per_atom": 40, "magnetic_order": "antiferromagnetic"}, "notes_on_the_results": {"notes": ["The crystal has next to no gap, but the slab has one of 0.22 eV, and its Fermi level is taken at the middle of that. So its levels are unreliable, and aren't given as values.", "Relaxing moves O atoms by up to 1.6 Å, so the values are of a face that has rearranged, and may no longer end as it was cut.", "Another cut of this face gives 0.75 J/m², as the mean of its two sides.", "Another cut of this face gives 0.77 J/m², as the mean of its two sides."]}, "run_times": {"this_property": ["The learned potential PET-OMat, first guess at the structure, which DFT may not use (64 atoms): 14 s on 4 vCPUs (AMD EPYC).", "The learned potential PET-OMat, screening and relaxations of candidate slabs, 5 runs: from 9 s (at most 96 atoms) to 2.4 min (at most 150 atoms, 4 faces) on 16 vCPUs, summing to 8.3 min.", "r²SCAN relaxation in a fixed cell, 3 runs (spin-polarised, cell with vacuum): from 14 min (64 atoms, 20 k-points, 6 steps) to 26 min (128 atoms, 12 k-points, 8 steps) on 16 vCPUs (Intel Xeon), summing to 55 min.", "r²SCAN relaxation in a fixed cell, 3 runs (128 atoms, 16 k-points, spin-polarised, cell with vacuum): from 23 min (9 steps) to 38 min (7 steps) on 32 vCPUs (Intel Xeon), summing to 85 min.", "r²SCAN single point, 6 runs (spin-polarised): from 6.0 min (64 atoms, 245 k-points) to 16 min (64 atoms, 240 k-points) on 16 vCPUs, summing to 56 min.", "r²SCAN single point, 3 runs (128 atoms, 30 k-points, spin-polarised, cell with vacuum): 21 to 24 min each on 32 vCPUs (Intel Xeon), summing to 66 min.", "r²SCAN single point with band energies, 3 runs (spin-polarised, cell with vacuum): from 7.0 min (128 atoms, 20 k-points, bands at 14 k-points) to 21 min (64 atoms, 35 k-points, bands at 17 k-points) on 16 vCPUs, summing to 43 min.", "r²SCAN single point with band energies (128 atoms, 30 k-points, bands at 14 k-points, spin-polarised, cell with vacuum): 31 min on 32 vCPUs (Intel Xeon).", "Together these used 140 vCPU-hours.", "These runs were for 6 cuts of its faces together."]}}